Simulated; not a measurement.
{"formula": "Pb2GeF8", "space_group": "C2/m", "property": "elastic stiffness", "method": {"name": "r²SCAN, from the stresses under strains of about 1% with the atoms relaxed, at 0 K", "program": "dft", "known_error": "In our tests of r²SCAN on semiconductors and insulators without moments, the bulk modulus was typically 6% from the measured one (167 crystals), and the shear modulus 4%, mostly too high (57)."}, "notes": ["The constants are the independent ones, in Voigt's notation, with x along a and y in the plane of a and b.", "The values leave out spin–orbit coupling.", "The remaining notes are on the crystal's structure and ground state.", "Without spin–orbit coupling, the gap in r²SCAN of a halide of Tl or Pb is typically about 10% too narrow.", "With spin–orbit coupling a gap in r²SCAN is usually too narrow, so it needn't be nearer the real one than the gap without."], "caution": "Some of these results are doubtful; see the notes after them.", "structure": {"cell": {"a": 10.202, "b": 7.461, "c": 4.755, "beta": 108.64}, "sites": [["Pb", "4i", 0.3409, 0, 0.6582], ["Ge", "2a", 0, 0, 0], ["F", "4i", 0.1116, 0, 0.7818], ["F", "4i", 0.4164, 0, 0.1902], ["F", "8j", 0.109, 0.1717, 0.2361]], "relaxed_in": "r²SCAN", "starting_structure": "a calculated one from the Alexandria database"}, "values": {"bulk_modulus_GPa": null, "shear_modulus_GPa": null, "young_modulus_GPa": null, "poisson_ratio": null, "elastically_stable": false, "elastic_constants_GPa": {"C11": 88.6, "C12": 29.2, "C13": 43.6, "C22": 122, "C23": 29.5, "C33": 81.5, "C44": 6.7, "C55": 29.7, "C66": 3.3, "C15": -5.4, "C25": 16.0, "C35": -1.0, "C46": 6.0}, "density_g_per_cm3": 6.19}, "ground_state": {"method": "r²SCAN", "program": "dft", "energy_above_hull_meV_per_atom": 8, "magnetic_order": "none"}, "notes_on_the_results": {"notes": ["The crystal is mechanically unstable, and has no moduli: a strain in the proportions ε₄ = −0.8, ε₆ = 1 lowers its energy. That strain's stiffness is so near zero that a small error could reverse this."]}, "run_times": {"this_property": ["r²SCAN relaxation in a fixed cell for the elastic constants, 9 runs (11 atoms, 120 k-points): from 6 s (1 step) to 20 s (5 steps) on 16 vCPUs (Intel Xeon), summing to 1.9 min."]}}